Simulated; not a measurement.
{"formula": "BaSrRu2O8", "space_group": "R-3", "property": "effective masses", "method": {"name": "r²SCAN without spin–orbit coupling or phonons, as the bare bands' conductivity masses, averaged over each edge's carriers at 300 K", "program": "The DFT code and BoltzTraP2 26.3.1"}, "notes": ["A carrier's mass is the harmonic mean over directions.", "The distance to the next band is the least at one k-point, among the states within 0.1 eV of the edge.", "The moments are held in their order, which a real crystal may have lost at 300 K. Another order, even of nearly the same energy, can halve or double a heavy mass.", "Values are capped at 50 mₑ. A heavier mass is only rough, and the interpolation's noise can make it far too light.", "The remaining notes are on the crystal's structure and ground state.", "r²SCAN can choose the wrong magnetic order, or give one to a crystal that really has none."], "caution": "Some of these results are doubtful; see the notes after them.", "structure": {"cell": {"a": 5.5, "c": 22.365}, "sites": [["Ba", "3a", 0, 0, 0], ["Sr", "3b", 0, 0, 0.5], ["Ru", "6c", 0, 0, 0.2523], ["O", "6c", 0, 0, 0.3314], ["O", "18f", 0.0036, 0.3801, 0.4354]], "relaxed_in": "r²SCAN", "starting_structure": "a calculated one from the Alexandria database"}, "values": {"electron_mass_mₑ": 16, "electron_masses_by_direction_mₑ": {"in the ab plane": 11, "along c": "over 50"}, "electron_density_of_states_mass_mₑ": 15, "effective_density_of_conduction_states_at_300_K_per_cm3": 1.4e+21, "distance_to_the_next_conduction_band_of_its_spin_eV": 0.0, "hole_mass_mₑ": 21, "hole_masses_by_direction_mₑ": {"in the ab plane": 14, "along c": "over 50"}, "hole_density_of_states_mass_mₑ": 18, "effective_density_of_valence_states_at_300_K_per_cm3": 2e+21, "distance_to_the_next_valence_band_of_its_spin_eV": 0.0}, "ground_state": {"method": "r²SCAN", "program": "dft", "energy_above_hull_meV_per_atom": 78, "magnetic_order": "antiferromagnetic"}, "notes_on_the_results": {"notes": ["Electrons: 10.8 mₑ in the ab plane and 1900 along c, with a harmonic mean of 16.2. Their density-of-states mass, with all bands and valleys, is 14.7 mₑ. At the edge's own wavevector, the next band of its spin lies 0.11 eV higher. Among the states within 0.1 eV of the edge, that vertical distance falls to zero.", "Holes: 14.1 mₑ in the ab plane and 2400 along c, with a harmonic mean of 21.1. Their density-of-states mass, with all bands and valleys, is 18.5 mₑ. At the edge's own wavevector, the next band of its spin lies 0.12 eV lower. Among the states within 0.1 eV of the edge, that vertical distance falls to zero.", "The gap of these bands, 1.30 eV, is well under HSE06's, 2.62, so their edges may be other states than the real ones, or have other shapes.", "The magnetic cell is twice as large as the crystal's primitive cell. That folds the bands, so the next band can be the same one, brought from another wavevector.", "The remaining notes are on the crystal's structure and ground state.", "Without a U, the gap in r²SCAN of a compound with moments on an open d shell can be several times too narrow.", "The ground state leaves out spin–orbit coupling, which is strong on Ru, and can change or remove the moments, and with them the order and any gap."], "on_the_method": {"known_error": "We have no test on magnets or on bands as narrow as its electrons' and holes', whose masses depend strongly on the functional, and whose real carriers often hop as small polarons."}}, "run_times": {"this_property": ["r²SCAN single point with band energies, 4 runs (24 atoms, 98 k-points, spin-polarised): from 18 s (bands at 29 k-points) to 1.8 min (bands at 320 k-points) on 16 vCPUs (AMD EPYC), summing to 4.6 min.", "BoltzTraP2, band interpolation and Boltzmann transport (24 atoms, 16 bands, 181 irreducible k-points): 8 s on 4 vCPUs (AMD EPYC).", "Together these used 74 vCPU-minutes."]}}